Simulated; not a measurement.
{"formula": "SiO2", "space_group": "P3_221", "property": "Seebeck coefficient against doping and temperature", "of": {"carriers": "holes"}, "method": {"name": "Boltzmann equation at a constant relaxation time, on HSE06's bands with spin–orbit coupling, as our own script fitted them to its levels and r²SCAN's", "program": "The DFT code and BoltzTraP2 26.3.1", "known_error": "In our only tests with gaps over 1 eV in r²SCAN, on three oxides and TiCoSb, whose gaps reach 2.2 eV, it fell short of all 14 measured coefficients, typically by a third."}, "notes": ["BoltzTraP2 interpolated the bands from 113 k-points that symmetry leaves distinct, and misses further points near the edges by about 2 meV.", "Each mass is that of one parabolic band with as many holes and the same conductivity or Seebeck coefficient.", "The values without an axis are for grains of all orientations side by side.", "While one sign of carrier conducts, the coefficient depends on how the relaxation time changes with energy, and not on its length. The second set of values has scattering in proportion to the density of states, which in doped crystals missed measurements by more, nearly always falling short, and sometimes had the wrong sign.", "Doping only moves the Fermi level in the static crystal's bands, which is crude at 10²¹ per cm³. Phonon drag and polarons are left out, and whether the crystal can be so doped or so heated isn't calculated.", "The remaining notes are on the crystal's structure and ground state.", "The gap in r²SCAN is typically 20 to 30% too narrow, by our tests."], "caution": "Some of these results are doubtful; see the notes after them.", "structure": {"cell": {"a": 4.922, "c": 5.417}, "sites": [["Si", "3a", 0.4692, 0, "2/3"], ["O", "6c", 0.1446, 0.7313, 0.5485]], "relaxed_in": "r²SCAN", "starting_structure": "a measured one from the Crystallography Open Database"}, "values": {"net_doping_per_cm3": [1e+18, 1e+19, 1e+20, 1e+21], "seebeck_coefficient_microvolt_per_K": {"300 K": [804, 605, 408, 215], "600 K": [854, 656, 457, 258], "900 K": [879, 681, 482, 283]}, "seebeck_coefficient_with_scattering_by_density_of_states_microvolt_per_K": {"300 K": [739, 541, 346, 177], "600 K": [844, 646, 448, 255], "900 K": [882, 684, 486, 288]}, "seebeck_coefficient_by_axis_microvolt_per_K": {"a": {"300 K": [810, 612, 414, 219], "600 K": [862, 664, 465, 266], "900 K": [892, 693, 495, 296]}, "c": {"300 K": [800, 602, 405, 213], "600 K": [850, 652, 453, 254], "900 K": [872, 673, 475, 275]}}, "conductivity_over_relaxation_time_1e18_per_ohm_m_s": {"300 K": [0.0062, 0.062, 0.62, 6.0], "600 K": [0.005, 0.05, 0.5, 4.9], "900 K": [0.0043, 0.043, 0.43, 4.2]}, "conductivity_over_relaxation_time_by_axis_1e18_per_ohm_m_s": {"a": {"300 K": [0.0031, 0.031, 0.31, 3.0], "600 K": [0.0026, 0.026, 0.26, 2.6], "900 K": [0.0023, 0.023, 0.23, 2.3]}, "c": {"300 K": [0.013, 0.13, 1.2, 12], "600 K": [0.0098, 0.098, 0.98, 9.5], "900 K": [0.0081, 0.081, 0.81, 7.9]}}, "fermi_level_below_the_valence_band_top_eV": {"300 K": [-0.18, -0.12, -0.06, 0.01], "600 K": [-0.41, -0.29, -0.17, -0.04], "900 K": [-0.65, -0.47, -0.29, -0.11]}, "conductivity_mass_in_electron_masses": {"300 K": [4.5, 4.5, 4.5, 4.7], "600 K": [5.6, 5.6, 5.6, 5.8], "900 K": [6.6, 6.6, 6.6, 6.8]}, "seebeck_mass_in_electron_masses": {"300 K": [11, 11, 11, 11], "600 K": [8.2, 8.2, 8.1, 7.8], "900 K": [6.6, 6.6, 6.6, 6.4]}, "highest_power_factor_over_relaxation_time_1e10_W_per_m_K2_s": {"300 K": 28, "600 K": 32, "900 K": 33}, "doping_at_that_power_factor_per_cm3": {"300 K": 1e+21, "600 K": 1e+21, "900 K": 1e+21}, "seebeck_coefficient_at_that_power_factor_microvolt_per_K": {"300 K": 215, "600 K": 258, "900 K": 283}, "gap_of_these_bands_eV": 7.78}, "ground_state": {"method": "r²SCAN", "program": "dft", "energy_above_hull_meV_per_atom": 0, "magnetic_order": "none"}, "notes_on_the_results": {"notes": ["The bands are r²SCAN's, corrected by a fit to HSE06's own levels at 61 k-points. Near the edges the fit misses a point that is left out of it by about 1 meV, on average.", "The bands have a gap of 7.78 eV, against a gap of 6.60 eV in r²SCAN with spin–orbit coupling.", "Within 0.3 eV of their top, the valence bands have maxima at K (2 valleys), at A (one valley, 0.16 eV lower), at a point near k = (0.27, 0, 0.03) (one valley, 0.25 eV lower) and at A (one valley, with one spin, 0.30 eV lower). Here k is in the reciprocal axes of the conventional cell. Valleys with a barrier of under 15 meV between them count as one. Where the coupling parts the spins, a valley that is named for a point may lie beside it.", "The highest power factor is sought among the dopings of 10¹⁷ to 10²¹ per cm³ that give the coefficient the carriers' own sign, and leave the Fermi level within 0.5 eV of the gap. At 300, 600 and 900 K it is still rising at one of those limits."]}, "run_times": {"this_property": ["r²SCAN+SOC single point with band energies, 2 runs (9 atoms, 5×5×5 k-mesh): 12 s (bands at 55 k-points) and 27 s (bands at 94 k-points) on 16 vCPUs (AMD EPYC).", "r²SCAN+SOC single point with band energies, 2 runs (9 atoms, 5×5×5 k-mesh): 31 s (bands at 4 k-points) and 35 s (bands at 13 k-points) on 4 vCPUs (Intel Xeon).", "Gaussian-process model of a hybrid's correction to the bands, 3 runs: 2 s each on 4 vCPUs (AMD EPYC), summing to 6 s.", "HSE06+SOC single point with band energies, 2 runs (9 atoms, 4×4×4 k-mesh, light settings): 5.7 min (bands at 20 k-points) and 17 min (bands at 28 k-points) on 16 vCPUs (AMD EPYC).", "BoltzTraP2, band interpolation and Boltzmann transport (9 atoms, 14 bands, 113 irreducible k-points): 10 s on 4 vCPUs (AMD EPYC).", "BoltzTraP2, band interpolation and search for valleys (9 atoms, 14 bands, 113 irreducible k-points): 4 s on 4 vCPUs (AMD EPYC).", "Together these used 6.3 vCPU-hours."]}}